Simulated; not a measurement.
{"formula": "SrAgAsO4", "space_group": "Cmcm", "property": "electric field gradients and quadrupole couplings", "method": {"name": "r²SCAN", "program": "dft", "known_error": "In our tests on 74 crystals, 83 quadrupole couplings of various elements lay typically 10% from the measured ones, and within 25% four times in five, though small ones can be far off."}, "notes": ["The gradients are for atoms at rest. Vzz is the tensor's principal value of largest size. A coupling is the size of eQVzz/h, for the isotope's tabulated quadrupole moment Q (Stone, IAEA, INDC(NDS)-0833, 2021). A site's number counts its element's sites in the structure's order.", "The remaining notes are on the crystal's structure and ground state.", "r²SCAN puts Cu's and Ag's filled d levels too high, so such a compound's gap is typically 0.8 to 1.5 eV too narrow, and can close."], "caution": "Some of these results are doubtful; see the notes after them.", "values": {"sites": {"Ag": {"Vzz_1e21_V_per_m2": -10.1, "asymmetry": 0.53}, "Sr": {"Vzz_1e21_V_per_m2": 2.65, "asymmetry": 0.75, "isotope": "87Sr", "quadrupole_coupling_size_MHz": 19.6, "highest_NQR_line_MHz": 3.1}, "As": {"Vzz_1e21_V_per_m2": -1.87, "asymmetry": 0.89, "Vzz_axis": "along c", "isotope": "75As", "quadrupole_coupling_size_MHz": 14.1, "highest_NQR_line_MHz": 7.91}, "O1": {"Vzz_1e21_V_per_m2": 13.1, "asymmetry": 0.31, "isotope": "17O", "quadrupole_coupling_size_MHz": 8.09, "highest_NQR_line_MHz": 2.38}, "O2": {"Vzz_1e21_V_per_m2": 11.7, "asymmetry": 0.24, "isotope": "17O", "quadrupole_coupling_size_MHz": 7.25, "highest_NQR_line_MHz": 2.15}}}, "structure": {"cell": {"a": 6.1, "b": 9.677, "c": 7.206}, "sites": [["Ag", "4c", 0, 0.3146, 0.25], ["Sr", "4a", 0, 0, 0], ["As", "4c", 0, 0.647, 0.25], ["O", "8f", 0, 0.2521, 0.5593], ["O", "8g", 0.2231, 0.541, 0.25]], "relaxed_in": "r²SCAN", "starting_structure": "a calculated one, made by putting other elements into a structure from the Materials Project or the Crystallography Open Database and relaxing it with the learned potential PET-OMat"}, "ground_state": {"method": "r²SCAN", "program": "dft", "energy_above_hull_meV_per_atom": 37, "magnetic_order": "none"}, "notes_on_the_results": {"notes": ["By Löwdin's projections, As's p orbital along the axis of Vzz holds 0.67 electrons, and the two across it 0.68 each on average. These counts move charge from anions to cations, so they compare only between sites with like neighbours, and to about 0.03 electron. In our tests an imbalance of under 0.2 electron followed the gradient poorly.", "Where the asymmetry is near 1, Vzz's sign and axis say little."]}, "run_times": {"this_property": ["r²SCAN single point with electric field gradients (14 atoms, 180 k-points): 12 s on 4 vCPUs (AMD EPYC).", "r²SCAN single point (14 atoms, 180 k-points): 20 s on 4 vCPUs (AMD EPYC).", "Together these used 2.1 vCPU-minutes."]}}